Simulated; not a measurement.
{"formula": "BaV2O6", "space_group": "C2/m", "property": "band gap", "method": {"name": "HSE06, without phonons or spin–orbit coupling, but for the values that name the coupling", "program": "dft", "known_error": "In our tests on 25 oxides of early transition metals to which it gave 2 to 4 eV, HSE06 missed the measured gap, mostly an edge of absorption, by 0.4 eV on average, and was usually too wide."}, "notes": ["HSE06's band edges were sought on its k-mesh, at points where the ground state's bands lie at or near their edges, and where its own levels pointed to a narrower gap. So a place that symmetry doesn't fix is usually taken from those bands, and is only rough.", "Coordinates of k are in the reciprocal axes of the conventional cell."], "values": {"band_gap_eV": 3.92, "gap_type": "indirect", "valence_top_at": "zone-boundary point k = (0.5, 0.5, 0)", "conduction_bottom_at": "zone-boundary point k = (1, 0, 0)", "least_direct_gap_eV": 4.07, "least_direct_gap_at": "near k = (0.46, 0.36, −0.03)", "band_gap_with_spin_orbit_eV": 3.92}, "structure": {"cell": {"a": 9.112, "b": 3.659, "c": 7.66, "beta": 104.9}, "sites": [["Ba", "2a", 0, 0, 0], ["V", "4i", 0.1794, 0, 0.6241], ["O", "4i", 0.0101, 0, 0.6663], ["O", "4i", 0.2945, 0, 0.8342], ["O", "4i", 0.3054, 0, 0.4377]], "relaxed_in": "r²SCAN", "starting_structure": "a calculated one from the Alexandria database"}, "ground_state": {"method": "r²SCAN", "program": "dft", "energy_above_hull_meV_per_atom": 83, "band_gap_eV": 2.77, "magnetic_order": "none"}, "notes_on_the_results": {"notes": ["Spin–orbit coupling doesn't change the gap in r²SCAN on this structure, and so is taken not to change HSE06's.", "The remaining notes are on the crystal's structure and ground state.", "The crystal lies 83 meV per atom above another structure of this formula, one from the Materials Project in space group C222."]}, "run_times": {"this_property": ["HSE06 single point with band energies (9 atoms, 100 k-points, bands at 7 k-points): 20 s on 16 vCPUs (AMD EPYC).", "r²SCAN+SOC single point with band energies (9 atoms, 80 k-points, with a search for the band edges over many further k-points): 9 s on 16 vCPUs (AMD EPYC).", "Together these used 7.7 vCPU-minutes.", "Of these, the runs added for a study of the band edges with spin–orbit coupling (methods run: r²SCAN+SOC) used 2.4 vCPU-minutes.", "A calculation may also rest on runs that weren't added for it."]}}